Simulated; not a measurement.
{"formula": "C10H12CuN4O4", "space_group": "P2_1/c", "property": "band gap and magnetic moments under pressure", "method": {"name": "r²SCAN+rVV10, from cells of slightly less and more volume with the shape and atoms relaxed, at 0 K", "program": "dft", "known_error": "In our tests of r²SCAN on nine mostly stiff crystals without moments, the gap's dE/d ln V was on average 1.0 eV from the measured one and its dE/dP 7 meV per GPa, though a soft crystal's error per GPa can be many times that, and those tests say nothing of a magnet's slopes."}, "notes": ["Its molecules, chains or layers are only weakly bound to one another, so the modulus, and any slope per GPa, is rough.", "The remaining notes are on the crystal's structure and ground state.", "r²SCAN binds monovalent Cu in oxides too weakly against divalent Cu and the metal, by about 0.1 eV for each Cu atom in our test against measurement. So it makes Cu₂O unstable against CuO and Cu, though the real one is stable.", "Without a U, the gap in r²SCAN+rVV10 of a compound with moments on an open d shell can be several times too narrow.", "r²SCAN+rVV10 can choose the wrong magnetic order, or give one to a crystal that really has none."], "caution": "Some of these results are doubtful; see the notes after them.", "values": {"gap_slope_with_pressure_meV_per_GPa": 4.9, "gap_slope_with_log_volume_eV": -0.08, "least_direct_gap_slope_with_log_volume_eV": -0.08, "log_moment_slope_with_log_volume": null, "hydrostatic_bulk_modulus_GPa": 16.2}, "structure": {"cell": {"a": 4.716, "b": 13.313, "c": 9.261, "beta": 97.61}, "sites": [["Cu", "2a", 0, 0, 0], ["C", "4e", 0.025, 0.0086, 0.2925], ["C", "4e", 0.0757, 0.5308, 0.0624], ["C", "4e", 0.2541, 0.202, 0.0792], ["C", "4e", 0.4358, 0.7205, 0.5768], ["C", "4e", 0.4509, 0.2302, 0.534], ["O", "4e", 0.1322, 0.5451, 0.3191], ["O", "4e", 0.2443, 0.542, 0.7851], ["N", "4e", 0.2472, 0.1176, 0.0007], ["N", "4e", 0.4369, 0.1305, 0.9059], ["H", "4e", 0.0401, 0.611, 0.0408], ["H", "4e", 0.1151, 0.2092, 0.1622], ["H", "4e", 0.3073, 0.5201, 0.0747], ["H", "4e", 0.2771, 0.7422, 0.6446], ["H", "4e", 0.4886, 0.0739, 0.8394], ["H", "4e", 0.5093, 0.1568, 0.5773]], "relaxed_in": "r²SCAN+rVV10", "starting_structure": "a measured one from the Crystallography Open Database"}, "ground_state": {"method": "r²SCAN+rVV10", "program": "dft", "energy_above_hull_meV_per_atom": 228, "band_gap_eV": 1.89, "magnetic_order": "antiferromagnetic"}, "notes_on_the_results": {"notes": ["With 2% less and more volume (steps of 0.02 in ln V), and the shape and atoms relaxed, in the same magnetic order, the pressure changes by +0.35 and −0.30 GPa, which is a bulk modulus of 16.2 GPa. Each 1% of volume changes a by 0.37%, b by 0.41% and c by 0.18%, and the angles too.", "The r²SCAN+rVV10 gap changes by +1 meV when squeezed and by −2 meV when stretched, so dE/d ln V is −0.08 eV and dE/dP is 4.9 meV per GPa.", "The gap stays direct, so the least direct gap has nearly the same slope.", "The moments are too weak for a slope, at 0.038 μB per atom. From the squeezed cell to the stretched one, the integral of the spin density's size is 0.038, 0.038 and 0.038 μB per atom.", "A slope of under 1 eV in the volume is within the method's error, so even its sign is unsure.", "The remaining notes are on the crystal's structure and ground state.", "Its volume ends 6% smaller than in the measured structure from which it began. The calculation leaves out thermal and zero-point expansion."]}, "run_times": {"this_property": ["r²SCAN+rVV10 relaxation in a fixed cell, 9 runs (124 atoms, 40 k-points, spin-polarised): from 2.3 min (2 steps) to 11 min (8 steps) on 16 vCPUs, summing to 57 min.", "r²SCAN+rVV10 single point with band energies, 3 runs (124 atoms, 40 k-points, bands at 28 k-points, spin-polarised): 83 s to 3.2 min each on 16 vCPUs, summing to 6.2 min.", "Together these used 17 vCPU-hours."]}}